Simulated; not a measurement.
{"formula": "InSiTe3", "space_group": "C2/m", "property": "spin–orbit splittings at the band edges", "method": {"name": "r²SCAN with spin–orbit coupling", "program": "dft", "known_error": "In our tests on 11 semiconductors with no atom heavier than tellurium, r²SCAN's split-off energies were typically 5% under the measured ones (in Carrier and Wei, arXiv:cond-mat/0403409), while its gaps are usually too narrow, and its spin splittings have had only one test against measurement (Sakano et al., arXiv:1205.3005)."}, "notes": ["The bands, and so the gap, were made self-consistent with spin–orbit coupling, with no atom moved.", "The crystal has an inversion, which with time reversal keeps every level twofold, so no band's spins are split.", "Coordinates of k are in the reciprocal axes of the conventional cell.", "The remaining notes are on the crystal's structure and ground state.", "Without spin–orbit coupling, a narrow gap in r²SCAN+rVV10 of a compound of Sb, Te, Hg or Tl can be too wide as well as too narrow.", "With spin–orbit coupling a gap in r²SCAN+rVV10 is usually too narrow, so it needn't be nearer the real one than the gap without."], "structure": {"cell": {"a": 7.067, "b": 12.245, "c": 7.675, "beta": 107.58}, "sites": [["In", "4g", 0, 0.1669, 0], ["Si", "4i", 0.4477, 0, 0.8418], ["Te", "4i", 0.2461, 0, 0.2591], ["Te", "8j", 0.2449, 0.1696, 0.7413]], "relaxed_in": "r²SCAN+rVV10", "starting_structure": "a calculated one from the Alexandria database"}, "values": {"r²SCAN_gap_without_the_coupling_eV": 0.79, "r²SCAN_gap_with_the_coupling_eV": 0.66, "valence_top_at": "zone-boundary point k = (0, 0, 0.5)", "conduction_bottom_at": "near k = (0.58, 0, −0.4)", "valence_spin_splitting_meV": 0, "valence_spin_splitting_coefficient_α_eV_Å": 0, "conduction_spin_splitting_meV": 0, "conduction_spin_splitting_coefficient_α_eV_Å": 0}, "ground_state": {"method": "r²SCAN+rVV10", "program": "dft", "energy_above_hull_meV_per_atom": 0, "magnetic_order": "none"}, "notes_on_the_results": {"notes": ["Without the coupling, neither edge is a threefold level that lies clear of the other bands, so no split-off energy is given."]}, "run_times": {"this_property": ["r²SCAN single point, 2 runs (10 atoms): 6 s (30 k-points) and 16 s (135 k-points) on 4 vCPUs (AMD EPYC).", "r²SCAN single point with band energies (10 atoms, 80 k-points, bands at 131 k-points): 10 s on 16 vCPUs (AMD EPYC).", "r²SCAN single point with band energies, 2 runs (10 atoms, 80 k-points): 12 s (bands at 35 k-points) and 12 s (bands at 30 k-points) on 4 vCPUs (AMD EPYC).", "r²SCAN+SOC single point with band energies (10 atoms, 48 k-points, with a search for the band edges over many further k-points): 18 s on 16 vCPUs (AMD EPYC).", "Together these used 11 vCPU-minutes."]}}